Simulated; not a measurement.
{"formula": "Y3Sc2Al3O12", "space_group": "Ia-3d", "property": "spin–orbit splittings at the band edges", "method": {"name": "r²SCAN with spin–orbit coupling", "program": "dft", "known_error": "In our tests on 11 semiconductors with no atom heavier than tellurium, r²SCAN's split-off energies were typically 5% under the measured ones (in Carrier and Wei, arXiv:cond-mat/0403409), while its gaps are usually too narrow, and its spin splittings have had only one test against measurement (Sakano et al., arXiv:1205.3005)."}, "notes": ["The bands, and so the gap, were made self-consistent with spin–orbit coupling, with no atom moved.", "The crystal has an inversion, which with time reversal keeps every level twofold, so no band's spins are split.", "The remaining notes are on the crystal's structure and ground state.", "The gap in r²SCAN is typically 20 to 30% too narrow, by our tests."], "structure": {"cell": {"a": 12.333}, "sites": [["Y", "24c", 0.125, 0, 0.25], ["Sc", "16a", 0, 0, 0], ["Al", "24d", 0.375, 0, 0.25], ["O", "96h", 0.0315, 0.0568, 0.6568]], "relaxed_in": "r²SCAN", "starting_structure": "a calculated one from the Materials Project"}, "values": {"r²SCAN_gap_without_the_coupling_eV": 4.96, "r²SCAN_gap_with_the_coupling_eV": 4.96, "valence_top_at": "Γ", "conduction_bottom_at": "Γ", "valence_spin_splitting_meV": 0, "valence_spin_splitting_coefficient_α_eV_Å": 0, "conduction_spin_splitting_meV": 0, "conduction_spin_splitting_coefficient_α_eV_Å": 0}, "measured": ["Measured: band gap 6.0 eV (garnet, 298 K)."], "ground_state": {"method": "r²SCAN", "program": "dft", "energy_above_hull_meV_per_atom": 0, "magnetic_order": "none"}, "notes_on_the_results": {"notes": ["Without the coupling, neither edge is a threefold level that lies clear of the other bands, so no split-off energy is given."]}, "run_times": {"this_property": ["r²SCAN+SOC single point with band energies (80 atoms, 3×3×3 k-mesh, with a search for the band edges over many further k-points): 58 s on 16 vCPUs (AMD EPYC)."]}}